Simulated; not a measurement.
{"formula": "PdV2O6", "space_group": "C2/c", "property": "band gap", "method": {"name": "HSE06, without phonons or spin–orbit coupling, but for the values that name the coupling", "program": "dft", "known_error": "We have no test on such crystals, and in our tests on nine compounds of Pd, Pt or Ir without moments, none an oxide, fluoride or chloride, HSE06 missed the measured gap by 0.3 eV on average, either way."}, "caution": "The crystal's structure or ground state is in some doubt; see the notes after the results.", "structure": {"cell": {"a": 10.116, "b": 8.434, "c": 5.916, "beta": 96.75}, "sites": [["Pd", "4e", 0, 0.0607, 0.25], ["V", "8f", 0.1991, 0.4038, 0.2287], ["O", "8f", 0.1351, 0.1081, 0.7385], ["O", "8f", 0.1426, 0.2191, 0.2374], ["O", "8f", 0.1453, 0.4905, 0.9598]], "relaxed_in": "r²SCAN", "starting_structure": "a calculated one from the Alexandria database"}, "values": {"band_gap_eV": 2.01, "gap_type": "direct", "valence_top_at": "Γ", "conduction_bottom_at": "Γ", "least_direct_gap_eV": 2.01, "band_gap_with_spin_orbit_eV": 1.99}, "ground_state": {"method": "r²SCAN", "program": "dft", "energy_above_hull_meV_per_atom": 19, "band_gap_eV": 0.8, "magnetic_order": "none"}, "notes_on_the_results": {"notes": ["The gap with spin–orbit coupling is HSE06's, less the 0.02 eV that the coupling takes from the gap in r²SCAN on this structure.", "The remaining notes are on the crystal's structure and ground state.", "Learned potentials relaxed some other structures of this formula and put them higher, and DFT didn't calculate them, so one may still be lower."]}, "run_times": {"this_property": ["HSE06 single point with band energies (18 atoms, 75 k-points, bands at 5 k-points): 55 s on 16 vCPUs (AMD EPYC).", "r²SCAN+SOC single point with band energies (18 atoms, 64 k-points, with a search for the band edges over many further k-points): 22 s on 16 vCPUs (AMD EPYC).", "Together these used 21 vCPU-minutes.", "Of these, the runs added for a study of the band edges with spin–orbit coupling (methods run: r²SCAN+SOC) used 5.9 vCPU-minutes.", "A calculation may also rest on runs that weren't added for it."]}}